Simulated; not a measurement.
{"formula": "SrBiAs", "space_group": "Cmcm", "property": "relaxed structure and formation energy", "method": {"name": "r²SCAN+rVV10", "program": "dft"}, "notes": ["A learned potential took the relaxation's first steps, and DFT finished it. No distortion of lower symmetry was looked for, except any that an order of spins or orbitals brings, so the crystal may be unstable against one.", "The values with spin–orbit coupling rest on a further run, with no atom moved. All the others leave it out.", "The hull is built from a list of measured and predicted phases of these elements, in the same method. Most of those were relaxed by a learned potential and then loosely by DFT, which in a few left the potential's cell as it was.", "Without spin–orbit coupling, which lowers free atoms of Tl, Pb, Bi and Po, the cohesive energy is too high.", "The formation energy is relative to fcc Sr (ferromagnetic in r²SCAN+rVV10, unlike the real metal; the moments lower that metal by about 8 meV per Sr atom), rhombohedral Bi and grey As."], "values": {"formation_energy_eV_per_atom": -0.821, "energy_above_hull_meV_per_atom": 43, "cohesive_energy_eV_per_atom": 3.34, "band_gap_eV": 0.0, "states_at_fermi_level_per_eV_per_atom": null, "unenhanced_sommerfeld_coefficient_mJ_per_K2_per_mol_of_atoms": null, "density_g_per_cm3": 6.85, "volume_Å3_per_atom": 30.02, "magnetic_order": "none", "formation_energy_with_spin_orbit_eV_per_atom": -0.825, "band_gap_with_spin_orbit_eV": 0.0, "states_at_fermi_level_with_spin_orbit_per_eV_per_atom": null, "dimensions_of_bonding": 3, "is_polar": false, "nearest_neighbours_Å": {"As–As": 2.57, "Bi–Bi": 3.15, "Sr–As": 3.32}, "neighbours": {"Sr": "6 As at 3.32 Å and 4 Bi (2 at 3.54 and 2 at 3.64 Å)", "Bi": "4 Bi at 3.15 Å and 4 Sr (2 at 3.54 and 2 at 3.64 Å)", "As": "2 As at 2.57 Å (116° apart) and 6 Sr at 3.32 Å"}, "lowest_mixture_of_other_formulas": [{"formula": "SrAs", "space_group": "P-62m", "share_of_atoms": 0.667, "formation_energy_eV_per_atom": -1.297, "structure_is_from": "the Materials Project"}, {"formula": "Bi", "share_of_atoms": 0.333}], "energy_above_that_mixture_meV_per_atom": 43}, "structure": {"cell": {"a": 4.531, "b": 18.227, "c": 4.362}, "sites": [["Sr", "4c", 0, 0.0955, 0.25], ["Bi", "4c", 0, 0.7448, 0.25], ["As", "4c", 0, 0.4626, 0.25]], "relaxed_in": "r²SCAN+rVV10", "before_relaxation": {"source": "a calculated one from the Alexandria database", "space_group": "Cmcm", "cell": {"a": 4.509, "b": 18.73, "c": 4.45}, "sites": [["Sr", "4c", 0, 0.093, 0.25], ["Bi", "4c", 0, 0.7391, 0.25], ["As", "4c", 0, 0.4645, 0.25]]}}, "notes_on_the_results": {"notes": ["Through its 6 As, Sr shares faces with 4 Sr, edges with 6 Sr, and corners with 4 Sr (Sr–As–Sr 143°). That count leaves out Bi.", "Another structure of this formula, one from Alexandria in space group Cmcm, which starts out like the crystal and relaxes to a lower minimum, lies 5 meV per atom below the crystal. That structure has a formation energy of −0.827 eV per atom and 30.1 Å³ per atom, and is listed with 6 atoms in its primitive cell. On its own mesh of k-points, that structure's gap is zero in r²SCAN+rVV10.", "No moments survive from a start with parallel spins.", "No value is given for the states at the Fermi level or the Sommerfeld coefficient, since the k-mesh may be too coarse for them."], "on_the_method": {"known_error": "On compounds with a large volume per atom in our tests, it missed measured formation enthalpies by 0.06 eV per atom and volumes by 1.7% on average. Its competing phases and elements may have used any of our builds. Put on one zero, their energies agreed within 0.13 meV per atom in nine of ten, but about one magnetic run in fifty ended in another state."}}, "run_times": {"relaxation_and_ground_state": ["The learned potential PET-MAD, first guess at the structure, which DFT may not use (6 atoms): 13 s on 4 vCPUs (Intel Xeon).", "r²SCAN+rVV10 single point, 4 runs (6 atoms): from 8 s (48 k-points, spin-polarised) to 14 s (216 k-points, spin-polarised, light settings) on 4 vCPUs (AMD EPYC), summing to 46 s.", "r²SCAN+rVV10 relaxation, 2 runs (6 atoms, 7 steps): 11 s (512 k-points) and 12 s (196 k-points) on 16 vCPUs (AMD EPYC).", "r²SCAN+rVV10 single point with band energies (6 atoms, 280 k-points, bands at 216 k-points): 8 s on 16 vCPUs (AMD EPYC).", "r²SCAN+rVV10 single point with density of states (6 atoms, 100 k-points, 800-point k-mesh for the density of states): 19 s on 4 vCPUs (AMD EPYC).", "r²SCAN+rVV10+SOC single point with density of states (6 atoms, 100 k-points, 800-point k-mesh for the density of states): 19 s on 16 vCPUs (AMD EPYC).", "Together these used 19 vCPU-minutes."]}}